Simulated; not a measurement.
{"formula": "Sm3Au3Bi4", "space_group": "I-43d", "property": "point defect", "of": {"defect": "interstitial Bi"}, "method": {"name": "HSE06 supercell at one k-point, with the atoms held where r²SCAN+rVV10 left them after a search in PBEsol, and corrected for its size", "program": "VASP 6.6.1, with our DFT code for the band gap and the permittivities, our DFT code for the step to the valence-band top, and pydefect 0.10.1 for the correction", "known_error": "This sort of defect wasn't checked systematically, but donors' levels deeper than 0.1 eV were 0.3 eV from measured ones on average, and anion vacancies' 0.5 eV. Any check of this hybrid's levels against measurement, here or in the notes, used r²SCAN's step from the supercell's highest filled level to the valence-band top. None was repeated with the hybrid's own step, which is used here. That step is calculated in our DFT code, and is taken to be the same in VASP."}, "notes": ["Charges from +5 to −3 were calculated, in a supercell of 60 atoms whose images lie 10.1 Å apart. There, at one mean-value k-point, away from Γ, VASP relaxed 32 defect structures with PBEsol, and then, with r²SCAN+rVV10, the best at each charge that the defect held. A relaxation stops, often at its first step in the second functional, once it is predicted to gain under 4 meV more in the first or 8 meV in the second, and that gain is counted. One that runs out of steps may have up to 50 meV left. The size correction (after Kumagai and Oba) uses a static permittivity of 36.", "Each charge's spin was chosen at a k-point that splits degenerate levels, and in PBEsol unless another came close there, so a higher one may be the true one. Only its likeliest places were calculated, so a lower one may have been missed. Only the nearest neighbours are listed, so longer bonds may be left out.", "The remaining notes are on the crystal's structure and ground state.", "Sm is calculated as trivalent, with its 4f electrons held in the core, so their moment and levels are left out. Its PAW file is pslibrary's, regenerated with an added f projector that was set by agreement with VASP.", "Sm's empty 4f level may really lie below the conduction band, and narrow the gap.", "Without spin–orbit coupling, the gap in r²SCAN+rVV10 of a compound of Pb, Bi or Po can be far wider than the real one, as it is in PbTe and Bi₂Te₃."], "caution": "Some of these results are doubtful; see the notes after them.", "structure": {"cell": {"a": 10.136}, "sites": [["Sm", "12a", 0.375, 0, 0.25], ["Au", "12b", 0.875, 0, 0.25], ["Bi", "16c", 0.0896, 0.0896, 0.0896]], "relaxed_in": "r²SCAN+rVV10", "starting_structure": "a calculated one from the Materials Project"}, "values": {"host_band_gap_eV": 0.77, "stable_charges": [3, 2, 1, 0], "transition_levels": [{"charges": "+3/+2", "above_valence_band_eV": 0.31, "below_conduction_band_eV": 0.46}, {"charges": "+2/+1", "above_valence_band_eV": 0.33, "below_conduction_band_eV": 0.44}, {"charges": "+1/0", "above_valence_band_eV": null, "below_conduction_band_eV": null}]}, "ground_state": {"method": "r²SCAN+rVV10", "program": "our DFT code", "energy_above_hull_meV_per_atom": 0, "magnetic_order_without_4f_moments": "none"}, "notes_on_the_results": {"notes": ["VASP then ran HSE06 on seven of the defect's structures and on the perfect cell, with the atoms held. Those are the states that were stable in r²SCAN or might become so, and the hybrid hasn't tested any other charge. The valence-band top is the perfect cell's highest level, moved by HSE06's own step from its k-point to the true top, and the gap of 0.8 eV is HSE06's by our DFT code. Spin–orbit coupling is left out, and may narrow that gap by up to about 1 eV. The 4f electrons of Sm are held in the core, so any band edge, level or trapping that they would bring is left out. The step from the perfect cell's highest filled level to the valence-band top is 0.17 eV, by two HSE06 runs in our DFT code on r²SCAN+rVV10's structures: the perfect supercell at its one k-point, and the crystal's own cell on a k-mesh. Having only one k-point shifts that level, usually downwards through the exact exchange, and counting the step from it cancels that error.", "A carrier is widely spread in the hybrid. In so small a cell its exchange with itself and the size correction then make its level too deep, so that isn't settled.", "As the Fermi level rises through the gap, the defect's charge goes from +3 to +2, then +1, then 0. (+3/+2) lies 0.31 eV above the valence-band top and 0.46 eV below the conduction-band bottom. (+2/+1) lies 0.33 eV above the valence-band top and 0.44 eV below the conduction-band bottom. (+1/0) isn't settled, and came out 0.75 eV above the valence-band top and 0.02 eV below the conduction-band bottom. No negative state was found to be stable in the gap (though the crossing (0/−1) lies only 0.09 eV inside the conduction band).", "Counting from the valence-band top, the study from r²SCAN+rVV10's energies, in the same gap, has (+3/+2) at 0.36 eV; (+2/+1) at 0.40 eV; (+1/0) shallow, under 0.01 eV from the conduction-band bottom by a hydrogen-like model.", "At a charge of 0, with one unpaired electron, it has 3 Au at 2.90 to 2.93 Å, 2 Bi at 3.07 to 3.12 Å and 3 Sm at 3.10 Å, and one Bi atom has moved 1.3 Å away from it. At a charge of +1, it has 3 Au at 2.90 to 2.93 Å, 2 Bi at 3.05 to 3.18 Å and 3 Sm at 3.11 Å, and one Bi atom has moved 1.3 Å away from it. At a charge of +2, with one unpaired electron, it has 3 Sm at 3.08 to 3.16 Å, 6 Au at 3.12 to 3.67 Å and 5 Bi at 3.18 to 3.75 Å, and one Bi atom has moved 1.7 Å away from it. At a charge of +3, it has 5 Au at 2.97 to 3.62 Å, 3 Sm at 3.03 to 3.29 Å and 3 Bi at 3.17 to 3.46 Å, and one Bi atom has moved 1.6 Å away from it.", "At a charge of 0 a carrier has a wide orbital, which in so small a cell gains up to 0.08 eV too much by exchange with itself, so it may be bound that much less.", "The charge +2 is stable by only 0.01 eV, which is within this method's error, so it may not be stable at all.", "The remaining notes are on the crystal's structure and ground state.", "A further run in VASP shows that spin–orbit coupling may open, close or invert a gap in the ground state."]}, "run_times": {"this_property": ["Our DFT code, r²SCAN single point, 2 runs (20 atoms): 16 s (3×3×3 k-mesh) and 39 s (5×5×5 k-mesh) on 4 vCPUs (Intel Xeon).", "Our DFT code, r²SCAN single point with band energies, 2 runs (20 atoms, 4×4×4 k-mesh): 16 s (bands at 20 k-points) and 30 s (bands at 19 k-points) on 16 vCPUs (Intel Xeon).", "Our DFT code, r²SCAN single point with band energies (20 atoms, 32 k-points, bands at 4 k-points): 34 s on 4 vCPUs (Intel Xeon).", "Our DFT code, HSE06 single point with band energies (20 atoms, 3×3×3 k-mesh, bands at 1 k-point): 1.7 min on 16 vCPUs (AMD EPYC).", "Our DFT code, r²SCAN DFPT Γ-point phonons, permittivity and Born charges with their ground state (20 atoms, 5×5×5 k-mesh, 10×10×10 k-mesh for the field's response in a reduced basis): 19 min on 32 vCPUs (Intel Xeon).", "pydefect, finite-size charge corrections, 44 runs: 2 to 3 s each on 4 vCPUs, summing to 1.8 min.", "Our DFT code, HSE06 single point of the perfect supercell for the step to the valence-band top (60 atoms, 1 k-point): 29 s on 16 vCPUs (Intel Xeon).", "Our DFT code, HSE06 single point with band edges for the step to the valence-band top (20 atoms, 64 k-points): 1.8 min on 16 vCPUs (Intel Xeon).", "Its runs, timed or not, include those on the perfect crystal, and the semilocal search for the defect's structures."]}}